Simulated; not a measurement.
{"formula": "K2B12H12", "space_group": "Fm-3", "property": "Seebeck coefficient against doping and temperature", "of": {"carriers": "electrons"}, "method": {"name": "Boltzmann equation at a constant relaxation time, on HSE06's bands with spin–orbit coupling, as our own script fitted them to its levels and r²SCAN's", "program": "The DFT code and BoltzTraP2 26.3.1", "known_error": "In our only tests with gaps over 1 eV in r²SCAN, on three oxides and TiCoSb, whose gaps reach 2.2 eV, it fell short of all 14 measured coefficients, typically by a third."}, "notes": ["BoltzTraP2 interpolated the bands from 60 k-points that symmetry leaves distinct, and misses further points near the edges by about 6 meV.", "Each mass is that of one parabolic band with as many electrons and the same conductivity or Seebeck coefficient.", "While one sign of carrier conducts, the coefficient depends on how the relaxation time changes with energy, and not on its length. The second set of values has scattering in proportion to the density of states, which in doped crystals missed measurements by more, nearly always falling short, and sometimes had the wrong sign.", "The highest power factor is sought among the dopings of 10¹⁷ to 10²¹ per cm³ that give the coefficient the carriers' own sign, and leave the Fermi level within 0.5 eV of the gap.", "Doping only moves the Fermi level in the static crystal's bands, which is crude at 10²¹ per cm³. Phonon drag and polarons are left out, and whether the crystal can be so doped or so heated isn't calculated.", "The remaining notes are on the crystal's structure and ground state.", "The gap in r²SCAN is typically 20 to 30% too narrow, by our tests."], "caution": "Some of these results are doubtful; see the notes after them.", "values": {"net_doping_per_cm3": [1e+18, 1e+19, 1e+20, 1e+21], "seebeck_coefficient_microvolt_per_K": {"300 K": [-424, -232, -79, null], "600 K": [-514, -318, -139, null], "900 K": [-567, -370, -184, null]}, "seebeck_coefficient_with_scattering_by_density_of_states_microvolt_per_K": {"300 K": [-373, -186, -50, null], "600 K": [-463, -268, -98, null], "900 K": [-514, -317, -134, null]}, "conductivity_over_relaxation_time_1e18_per_ohm_m_s": {"300 K": [0.047, 0.47, 4.5, null], "600 K": [0.045, 0.45, 4.4, null], "900 K": [0.043, 0.43, 4.2, null]}, "fermi_level_above_the_conduction_band_bottom_eV": {"300 K": [-0.06, 0.0, 0.13, null], "600 K": [-0.18, -0.06, 0.11, null], "900 K": [-0.32, -0.14, 0.08, null]}, "conductivity_mass_in_electron_masses": {"300 K": [0.6, 0.6, 0.63, null], "600 K": [0.62, 0.62, 0.65, null], "900 K": [0.65, 0.65, 0.68, null]}, "seebeck_mass_in_electron_masses": {"300 K": [0.58, 0.58, 0.59, null], "600 K": [0.59, 0.59, 0.59, null], "900 K": [0.59, 0.59, 0.6, null]}, "highest_power_factor_over_relaxation_time_1e10_W_per_m_K2_s": {"300 K": 3.1, "600 K": 8.5, "900 K": 15}, "doping_at_that_power_factor_per_cm3": {"300 K": 4e+19, "600 K": 1e+20, "900 K": 2e+20}, "seebeck_coefficient_at_that_power_factor_microvolt_per_K": {"300 K": -130, "600 K": -137, "900 K": -143}, "gap_of_these_bands_eV": 6.82}, "structure": {"cell": {"a": 10.551}, "sites": [["K", "8c", 0.25, 0.25, 0.25], ["B", "48h", 0, 0.0837, 0.1363], ["H", "48h", 0, 0.1414, 0.2339]], "relaxed_in": "r²SCAN", "starting_structure": "a measured one from the Crystallography Open Database"}, "ground_state": {"method": "r²SCAN", "program": "dft", "energy_above_hull_meV_per_atom": 0, "magnetic_order": "none"}, "notes_on_the_results": {"notes": ["The bands are r²SCAN's, corrected by a fit to HSE06's own levels at 56 k-points. Near the edges the fit misses a point that is left out of it by about 11 meV, on average.", "The bands have a gap of 6.82 eV, against a gap of 6.13 eV in r²SCAN with spin–orbit coupling.", "Within 0.3 eV of their bottom, the conduction bands have minima at Γ (one valley). Near the valence band's top the fit misses one of HSE06's own levels by 53 meV.", "A null Seebeck coefficient at one doping is where the Fermi level would lie over 0.5 eV beyond the gap, which wasn't calculated."]}, "run_times": {"this_property": ["r²SCAN+SOC single point with band energies, 6 runs (26 atoms, 3×3×3 k-mesh): from 7 s (bands at 3 k-points) to 16 s (bands at 52 k-points) on 16 vCPUs (AMD EPYC), summing to 58 s.", "Gaussian-process model of a hybrid's correction to the bands, 4 runs: 1 to 2 s each on 4 vCPUs, summing to 5 s.", "HSE06+SOC single point with band energies, 3 runs (26 atoms, 16 k-points, light settings): from 42 s (bands at 5 k-points) to 1.7 min (bands at 28 k-points) on 16 vCPUs (AMD EPYC), summing to 4.0 min.", "BoltzTraP2, band interpolation and Boltzmann transport (26 atoms, 12 bands, 60 irreducible k-points): 4 s on 4 vCPUs (AMD EPYC).", "BoltzTraP2, band interpolation and search for valleys (26 atoms, 12 bands, 60 irreducible k-points): 3 s on 4 vCPUs (AMD EPYC).", "Together these used 81 vCPU-minutes."]}}